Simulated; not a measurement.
{"series": "Ions by the loss of NHtBu from MH3(NHtBu), in the gas", "what_changes": "the central atom, M", "about": "These values are gathered from the members' own records, and the series may have further members that aren't given here. A pair of members is compared in the methods that have both. The methods disagree on it if two put it in opposite orders, each by more than any stated margin, and it's otherwise too close to tell if one is within that margin. Signs are counted likewise. A percentage is null where the mean size is within the margin. Agreement between methods doesn't show that they're right.", "quantities": [{"quantity": "the threshold at 0 K of dissociative attachment, with the electron on what is lost, in eV", "methods_and_checks": ["A threshold is the least energy that an electron has to bring for the parts at rest, with no barrier or resonance calculated, and a negative one means that the step gives out energy. Single points in PySCF, in a triple-zeta basis with diffuse functions (quadruple zeta for CCSD(T)), on ωB97X-D3(BJ) structures, with a shared spin–orbit shift and, unless the value is vertical, zero-point energy. A member may never have been made. Each ion has the lowest form that any start reached. Other isomers weren't searched for, and may lie lower. Thresholds of attachment aren't checked against measurements."], "members": [{"member": "e⁻ + SiH3(NHtBu) → SiH3 + NHtBu⁻", "ωB97M-V": 3.42, "PBE0-D3(BJ)": 3.3, "r²SCAN-D4": 3.14, "B2GP-PLYP-D3(BJ)": 3.36, "CCSD(T)": 3.3}, {"member": "e⁻ + GeH3(NHtBu) → GeH3 + NHtBu⁻", "ωB97M-V": 2.55, "PBE0-D3(BJ)": 2.56, "r²SCAN-D4": 2.4, "B2GP-PLYP-D3(BJ)": 2.62, "CCSD(T)": 2.55}, {"member": "e⁻ + SnH3(NHtBu) → SnH3 + NHtBu⁻", "ωB97M-V": 2.14, "PBE0-D3(BJ)": 2.14, "r²SCAN-D4": 1.98, "B2GP-PLYP-D3(BJ)": 2.2, "CCSD(T)": 2.15}], "agreement": {"margin": 0.05, "all methods": {"on_each_member's_sign": {"agree": 3, "disagree": 0}, "on_each_pair's_order": {"agree": 3, "disagree": 0}}, "PBE0-D3(BJ) against ωB97M-V": {"on_each_member's_sign": {"agree": 3, "disagree": 0}, "on_each_pair's_order": {"agree": 3, "disagree": 0}, "mean_difference": -0.0367, "mean_absolute_difference_as_percent_of_the_mean_size": 1.6, "mean_absolute_difference_in_changes_between_members_as_percent_of_their_mean_size": 10.2}, "r²SCAN-D4 against ωB97M-V": {"on_each_member's_sign": {"agree": 3, "disagree": 0}, "on_each_pair's_order": {"agree": 3, "disagree": 0}, "mean_difference": -0.197, "mean_absolute_difference_as_percent_of_the_mean_size": 7.3, "mean_absolute_difference_in_changes_between_members_as_percent_of_their_mean_size": 10.2}, "B2GP-PLYP-D3(BJ) against ωB97M-V": {"on_each_member's_sign": {"agree": 3, "disagree": 0}, "on_each_pair's_order": {"agree": 3, "disagree": 0}, "mean_difference": 0.0233, "mean_absolute_difference_as_percent_of_the_mean_size": 2.3, "mean_absolute_difference_in_changes_between_members_as_percent_of_their_mean_size": 10.2}, "CCSD(T) against ωB97M-V": {"on_each_member's_sign": {"agree": 3, "disagree": 0}, "on_each_pair's_order": {"agree": 3, "disagree": 0}, "mean_difference": -0.0367, "mean_absolute_difference_as_percent_of_the_mean_size": 1.6, "mean_absolute_difference_in_changes_between_members_as_percent_of_their_mean_size": 10.2}}}, {"quantity": "the threshold at 0 K of dissociative ionisation, in eV", "methods_and_checks": ["A threshold is the least energy that an electron has to bring for the parts at rest, with no barrier or resonance calculated, and a negative one means that the step gives out energy. Single points in PySCF, in a triple-zeta basis with diffuse functions (quadruple zeta for CCSD(T)), on ωB97X-D3(BJ) structures, with a shared spin–orbit shift and, unless the value is vertical, zero-point energy. A member may never have been made. Each ion has the lowest form that any start reached. Other isomers weren't searched for, and may lie lower. The check that follows covers only the members that are marked as within it. On 16 measured thresholds of dissociative ionisation (of halomethanes, three hydrides and three carbonyls), ωB97M-V is off by a mean of 0.25 eV (2.1%), which passes the limit of 3% that was set beforehand, as do its trends."], "members": [{"member": "e⁻ + SiH3(NHtBu) → SiH3⁺ + NHtBu + 2 e⁻", "ωB97M-V": 12.13, "PBE0-D3(BJ)": 12.13, "r²SCAN-D4": 12.11, "B2GP-PLYP-D3(BJ)": 12.1, "CCSD(T)": 12.21}, {"member": "e⁻ + GeH3(NHtBu) → GeH3⁺ + NHtBu + 2 e⁻", "ωB97M-V": 11.18, "PBE0-D3(BJ)": 11.18, "r²SCAN-D4": 11.18, "B2GP-PLYP-D3(BJ)": 11.25, "CCSD(T)": 11.33}, {"member": "e⁻ + SnH3(NHtBu) → SnH3⁺ + NHtBu + 2 e⁻", "ωB97M-V": 10.44, "PBE0-D3(BJ)": 10.38, "r²SCAN-D4": 10.36, "B2GP-PLYP-D3(BJ)": 10.49, "CCSD(T)": 10.58}], "agreement": {"margin": 0.05, "all methods": {"on_each_member's_sign": {"agree": 3, "disagree": 0}, "on_each_pair's_order": {"agree": 3, "disagree": 0}}, "PBE0-D3(BJ) against ωB97M-V": {"on_each_member's_sign": {"agree": 3, "disagree": 0}, "on_each_pair's_order": {"agree": 3, "disagree": 0}, "mean_difference": -0.02, "mean_absolute_difference_as_percent_of_the_mean_size": 0.2, "mean_absolute_difference_in_changes_between_members_as_percent_of_their_mean_size": 3.6}, "r²SCAN-D4 against ωB97M-V": {"on_each_member's_sign": {"agree": 3, "disagree": 0}, "on_each_pair's_order": {"agree": 3, "disagree": 0}, "mean_difference": -0.0333, "mean_absolute_difference_as_percent_of_the_mean_size": 0.3, "mean_absolute_difference_in_changes_between_members_as_percent_of_their_mean_size": 4.7}, "B2GP-PLYP-D3(BJ) against ωB97M-V": {"on_each_member's_sign": {"agree": 3, "disagree": 0}, "on_each_pair's_order": {"agree": 3, "disagree": 0}, "mean_difference": 0.03, "mean_absolute_difference_as_percent_of_the_mean_size": 0.4, "mean_absolute_difference_in_changes_between_members_as_percent_of_their_mean_size": 5.9}, "CCSD(T) against ωB97M-V": {"on_each_member's_sign": {"agree": 3, "disagree": 0}, "on_each_pair's_order": {"agree": 3, "disagree": 0}, "mean_difference": 0.123, "mean_absolute_difference_as_percent_of_the_mean_size": 1.1, "mean_absolute_difference_in_changes_between_members_as_percent_of_their_mean_size": 4.1}}}, {"quantity": "the threshold at 0 K of dissociative attachment, with the electron on what remains, in eV", "methods_and_checks": ["A threshold is the least energy that an electron has to bring for the parts at rest, with no barrier or resonance calculated, and a negative one means that the step gives out energy. Single points in PySCF, in a triple-zeta basis with diffuse functions (quadruple zeta for CCSD(T)), on ωB97X-D3(BJ) structures, with a shared spin–orbit shift and, unless the value is vertical, zero-point energy. A member may never have been made. Each ion has the lowest form that any start reached. Other isomers weren't searched for, and may lie lower. Thresholds of attachment aren't checked against measurements."], "members": [{"member": "e⁻ + SiH3(NHtBu) → SiH3⁻ + NHtBu", "ωB97M-V": 2.7, "PBE0-D3(BJ)": 2.6, "r²SCAN-D4": 2.5, "B2GP-PLYP-D3(BJ)": 2.84, "CCSD(T)": 2.74}, {"member": "e⁻ + GeH3(NHtBu) → GeH3⁻ + NHtBu", "ωB97M-V": 1.65, "PBE0-D3(BJ)": 1.6, "r²SCAN-D4": 1.45, "B2GP-PLYP-D3(BJ)": 1.83, "CCSD(T)": 1.75}, {"member": "e⁻ + SnH3(NHtBu) → SnH3⁻ + NHtBu", "ωB97M-V": 1.02, "PBE0-D3(BJ)": 0.92, "r²SCAN-D4": 0.77, "B2GP-PLYP-D3(BJ)": 1.1, "CCSD(T)": 1.07}], "agreement": {"margin": 0.05, "all methods": {"on_each_member's_sign": {"agree": 3, "disagree": 0}, "on_each_pair's_order": {"agree": 3, "disagree": 0}}, "PBE0-D3(BJ) against ωB97M-V": {"on_each_member's_sign": {"agree": 3, "disagree": 0}, "on_each_pair's_order": {"agree": 3, "disagree": 0}, "mean_difference": -0.0833, "mean_absolute_difference_as_percent_of_the_mean_size": 4.7, "mean_absolute_difference_in_changes_between_members_as_percent_of_their_mean_size": 3.0}, "r²SCAN-D4 against ωB97M-V": {"on_each_member's_sign": {"agree": 3, "disagree": 0}, "on_each_pair's_order": {"agree": 3, "disagree": 0}, "mean_difference": -0.217, "mean_absolute_difference_as_percent_of_the_mean_size": 12.1, "mean_absolute_difference_in_changes_between_members_as_percent_of_their_mean_size": 3.0}, "B2GP-PLYP-D3(BJ) against ωB97M-V": {"on_each_member's_sign": {"agree": 3, "disagree": 0}, "on_each_pair's_order": {"agree": 3, "disagree": 0}, "mean_difference": 0.133, "mean_absolute_difference_as_percent_of_the_mean_size": 7.4, "mean_absolute_difference_in_changes_between_members_as_percent_of_their_mean_size": 6.0}, "CCSD(T) against ωB97M-V": {"on_each_member's_sign": {"agree": 3, "disagree": 0}, "on_each_pair's_order": {"agree": 3, "disagree": 0}, "mean_difference": 0.0633, "mean_absolute_difference_as_percent_of_the_mean_size": 3.5, "mean_absolute_difference_in_changes_between_members_as_percent_of_their_mean_size": 3.6}}}]}